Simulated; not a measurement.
{"formula": "SrAuScTe3", "space_group": "Cmcm", "property": "Mössbauer parameters", "of": {"nucleus": "197Au"}, "method": {"name": "r²SCAN+rVV10", "program": "dft", "known_error": "Those of linear gold(I) were 11 to 38% too small, and those of square-planar gold(III) up to 1.9 mm/s off, most of all where the measured one is near zero."}, "notes": ["Spin–orbit coupling is left out, which can move the gradients at and beside Au and Te. In our tests it moved some heavy elements' by next to nothing, and Bi's in Bi₂Se₃ by over half.", "The remaining notes are on the crystal's structure and ground state.", "Without spin–orbit coupling, a narrow gap in r²SCAN+rVV10 of a compound of Sb, Te, Hg or Tl can be too wide as well as too narrow.", "With spin–orbit coupling a gap in r²SCAN+rVV10 is usually too narrow, so it needn't be nearer the real one than the gap without."], "values": {"sites": {"Au": {"isomer_shift_mm_per_s": null, "quadrupole_splitting_mm_per_s": 0.74, "Vzz_1e21_V_per_m2": 6.64, "asymmetry": 0.54, "Vzz_axis": "along a"}}}, "structure": {"cell": {"a": 4.273, "b": 14.382, "c": 11.14}, "sites": [["Sr", "4c", 0, 0.2331, 0.25], ["Au", "4c", 0, 0.539, 0.25], ["Sc", "4a", 0, 0, 0], ["Te", "4c", 0, 0.9151, 0.25], ["Te", "8f", 0, 0.3606, 0.5441]], "relaxed_in": "r²SCAN+rVV10", "starting_structure": "a calculated one from the Alexandria database"}, "ground_state": {"method": "r²SCAN+rVV10", "program": "dft", "energy_above_hull_meV_per_atom": 54, "magnetic_order": "none"}, "notes_on_the_results": {"notes": ["The parameters are for atoms at rest. Velocities are for the γ ray of 77.3 keV. The splitting has the sign of eQVzz, for the ground level's tabulated quadrupole moment Q of +547 mb (Stone, IAEA, INDC(NDS)-0833, 2021).", "At Au the isomer shift comes out as −0.19 mm/s.", "By Löwdin's projections in the DFT code, Au's d orbitals hold 9.75 electrons, and dxy + dx²−y² − (dxz + dyz)/2 − dz² is −0.01, with z along the axis of Vzz. These counts move charge from anions to cations, so they compare only between sites with like neighbours, and to about 0.03 electron. A positive imbalance makes Vzz more positive, but uneven p orbitals, which aren't counted, often outweigh it.", "The isomer shift is against a source in Pt, from the density at the nucleus by a straight line that is fitted to the measured shifts of 12 sites. It misses those by nearly a fifth of their range, so the shift isn't given as a value."]}, "run_times": {"this_property": ["r²SCAN+rVV10 single point with electric field gradients (12 atoms, 108 k-points): 21 s on 4 vCPUs (Intel Xeon).", "r²SCAN+rVV10 single point (12 atoms, 108 k-points): 45 s on 4 vCPUs (AMD EPYC).", "Together these used 4.4 vCPU-minutes."]}}